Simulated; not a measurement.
{"formula": "VWB2", "space_group": "Amm2", "property": "electric field gradients and quadrupole couplings", "method": {"name": "r²SCAN", "program": "dft", "known_error": "In our tests on 74 crystals, 83 quadrupole couplings of various elements lay typically 10% from the measured ones, and within 25% four times in five, though small ones can be far off."}, "notes": ["The gradients are for atoms at rest. Vzz is the tensor's principal value of largest size. A coupling is the size of eQVzz/h, for the isotope's tabulated quadrupole moment Q (Stone, IAEA, INDC(NDS)-0833, 2021). A site's number counts its element's sites in the structure's order.", "Spin–orbit coupling is left out, which can move the gradients at and beside W. In our tests it moved some heavy elements' by next to nothing, and Bi's in Bi₂Se₃ by over half.", "We haven't compared a gradient at W with measurement, so the known error doesn't cover it."], "caution": "Some of these results are doubtful; see the notes after them.", "structure": {"cell": {"a": 3.026, "b": 3.106, "c": 8.222}, "sites": [["V", "2a", 0, 0, 0], ["W", "2b", 0.5, 0, 0.292], ["B", "2a", 0, 0, 0.7026], ["B", "2b", 0.5, 0, 0.5786]], "relaxed_in": "r²SCAN", "starting_structure": "a guess, made by putting other elements into another crystal's structure, and relaxing or resizing it with learned potentials"}, "values": {"sites": {"V": {"Vzz_1e21_V_per_m2": -0.55, "asymmetry": 0.57, "isotope": "51V", "quadrupole_coupling_size_MHz": 0.695, "highest_NQR_line_MHz": 0.144}, "W": {"Vzz_1e21_V_per_m2": -7.67, "asymmetry": 0.81}, "B1": {"Vzz_1e21_V_per_m2": -0.22, "asymmetry": 0.28, "Vzz_axis": "along b", "isotope": "11B", "quadrupole_coupling_size_MHz": 0.219, "highest_NQR_line_MHz": 0.111}, "B2": {"Vzz_1e21_V_per_m2": -0.14, "asymmetry": 0.94, "Vzz_axis": "along b", "isotope": "11B", "quadrupole_coupling_size_MHz": 0.141, "highest_NQR_line_MHz": 0.08}}}, "ground_state": {"method": "r²SCAN", "program": "dft", "energy_above_hull_meV_per_atom": 0, "magnetic_order": "none"}, "notes_on_the_results": {"notes": ["By Löwdin's projections, B1's p orbital along the axis of Vzz holds 0.95 electrons, and the two across it 0.89 each on average; B2's p orbital along the axis of Vzz holds 0.94 electrons, and the two across it 0.89 each on average. These counts move charge from anions to cations, so they compare only between sites with like neighbours, and to about 0.03 electron. In our tests an imbalance of under 0.2 electron followed the gradient poorly.", "At V and W, a coarser mesh of k-points may change the gradient by up to a quarter, or by 0.04 × 10²¹ V/m² where it is small.", "Where the asymmetry is near 1, Vzz's sign and axis say little."]}, "run_times": {"this_property": ["r²SCAN single point with electric field gradients, 2 runs (4 atoms): 12 s (10,164 k-points) and 34 s (26,244 k-points) on 16 vCPUs (AMD EPYC).", "r²SCAN single point (4 atoms, 5,400 k-points): 47 s on 4 vCPUs (AMD EPYC).", "Together these used 15 vCPU-minutes."]}}